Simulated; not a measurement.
{"formula": "Rb3Pm2HoSe6", "space_group": "C2/m", "property": "band gap", "method": {"name": "HSE06, without phonons or spin–orbit coupling", "program": "our DFT code", "known_error": "In our tests on six semiconductors with 4f electrons in the core, HSE06's gap was narrower than the measured one, mostly an edge of absorption, by 0.35 eV on average and by up to 0.6."}, "notes": ["HSE06's band edges were sought on its k-mesh, at points where the ground state's bands lie at or near their edges, and where its own levels pointed to a narrower gap. So a place that symmetry doesn't fix is usually taken from those bands, and is only rough.", "Real 4f levels can lie within the gap, and absorb light below it.", "Coordinates of k are in the reciprocal axes of the conventional cell.", "The remaining notes are on the crystal's structure and ground state.", "Pm and Ho are calculated as trivalent, with their 4f electrons held in the core, so those moments and levels are left out. Their PAW files are pslibrary's, regenerated with an added f projector that was set by agreement with VASP."], "structure": {"cell": {"a": 7.378, "b": 12.78, "c": 8.278, "beta": 107.29}, "sites": [["Rb", "2a", 0, 0, 0], ["Rb", "4g", 0, 0.3315, 0], ["Pm", "4h", 0, 0.1665, 0.5], ["Ho", "2d", 0, 0.5, 0.5], ["Se", "4i", 0.2414, 0, 0.7008], ["Se", "8j", 0.2294, 0.3372, 0.7001]], "relaxed_in": "r²SCAN+rVV10", "starting_structure": "a calculated one from the Alexandria database"}, "values": {"band_gap_eV": 2.67, "gap_type": "indirect", "valence_top_at": "Γ", "conduction_bottom_at": "zone-boundary point k = (0, 1, 0)", "least_direct_gap_eV": 3.13, "least_direct_gap_at": "near k = (0.5, 0.39, −0.47)"}, "ground_state": {"method": "r²SCAN+rVV10", "program": "our DFT code", "energy_above_hull_meV_per_atom": 2, "band_gap_eV": 2.19, "magnetic_order_without_4f_moments": "none"}, "run_times": {"this_property": ["Our DFT code, HSE06 single point with band energies (12 atoms, 3×3×3 k-mesh, bands at 6 k-points): 4.7 min on 16 vCPUs (Intel Xeon)."]}}